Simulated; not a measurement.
{"what": "The passage of one Al atom through monolayer h-BN with no defect, at 4% biaxial tension.", "series": ["Metals through monolayer h-BN with no defect, at 4% biaxial tension (the metal changes)", "Al through monolayer h-BN with no defect, under biaxial tension (the strain changes)"], "method": "Plane-wave PAW DFT in our DFT code, with a smooth cutoff about 510 eV, Gaussian smearing of 0.01 eV, a dipole correction and a search for lower electronic states at each minimum and top. Structures, and every value that names no other method, are from r²SCAN+rVV10 on Γ alone, at its own lattice constant. The values of HSE06+rVV10, rev-vdW-DF2, RPBE are single points at those structures, and not their own minima or saddles. HSE06's rVV10 has our DFT code's own fitted damping. RPBE has no dispersion. The periodic cell is neutral, with one guest, and the sheet free-standing, with no substrate, metal film or field. Energies are static, with no zero-point or thermal terms, and with collinear spin and no spin–orbit coupling.", "search": "The learned potential PET-MAD-S 1.6 proposed the structures: it dropped the atom on up to ten spots of each face (or of one, where they're alike) and put it at 16 random places in the sheet, all within 2.3 Å of the cell's middle, and relaxed 1 way through, of which 1 had its minima relaxed in DFT. The minima and tops given here were then relaxed in r²SCAN+rVV10, with every atom free and the cell fixed, the tops by a climbing elastic band. The atom was also dropped on any of the usual sites that those lacked in r²SCAN+rVV10 itself. The path is the lowest over all those hops, which may be joined through copies by symmetry. Hops that looked far lower than the highest weren't climbed. No path was tried on which the atom stays behind in place of one of the sheet's, so a lower route may exist.", "lab_check": "The barriers are unchecked, as we found no measured one for a metal's passage through a known opening. Against related measurements, mostly on supported sheets or bulk crystals, r²SCAN+rVV10 missed two of our marks. Taking a top under the free atom's energy plus 0.3 eV as passable, it gave 4 of 5 reported outcomes (3 of them inferred with DFT's help), but not the only one that was blocked, Au at bilayer silica. For K on graphene it gave a binding 46% (0.46 eV) stronger, and a height just over 7% lower, than those on graphite, against marks of 25% and 7%. It met our marks on 6 bond lengths in graphene's holes (1.2% off on average; 4 are EXAFS fits of N-doped carbon powders) and on adatoms' sites and magnetism (5 of 6 right, but not Co's site).", "known_errors": "The search can miss a lower path or minimum. A second one, with other random starts and twice the effort, moved 5 of 58 random cases' barriers by over 0.1 eV: one down by 0.4 eV (53%), and four up by 8 to 14%. Another learned potential led DFT to a barrier over 0.1 eV lower in 2 of 27 (by 4 to 5%), and to such a deeper minimum in 1 of 28 (by 7% of its binding). Cells about twice as large moved 10 barriers by 0.05 eV on average (1.5% of their mean, but 45% of the smallest), and their binding energies by up to 7%, though the cases that depend most on the k-mesh weren't among them. In 4 cases VASP, on the same structures, differed by up to 0.02 eV in the barrier (at most 8%) and up to 0.13 eV in the binding energy (29% of that one).", "definitions": "A minimum counts if the guest has pulled none of the sheet's atoms from its place, or else only where no other was found. A landing is the lowest such one that an atom dropped from that side relaxed into, which can lie within the sheet, or at which the proposed paths stopped at over 0.5 Å from the middle on that side, if the way from there has the same top. A barrier is the path's top over that landing, so it leaves out the energy to get away again afterwards. The binding energy is the free atom's and the empty sheet's, less that of the deepest minimum that counts, which needn't lie on the path. A height is over the sheet's middle plane, as that lies about the atom. The solid metal is fcc Al.", "empty_sheet": {"cell": "B36N36", "unstrained_lattice_constant_A": 2.499, "faces_are_alike": true, "widest_straight_channel_radius_to_the_nuclei_A": 1.5, "buckling_A": 0.0, "cell_moment_muB": {"r²SCAN+rVV10": 0.0, "HSE06+rVV10": 0.0, "rev-vdW-DF2": 0.0, "RPBE": 0.0}, "highest_filled_and_lowest_empty_level_from_the_upper_vacuum_eV": {"r²SCAN+rVV10": [-6.19, -1.14], "HSE06+rVV10": [-6.73, -1.08]}}, "free_atom_moment_muB": {"r²SCAN+rVV10": 1.0, "HSE06+rVV10": 1.0, "rev-vdW-DF2": 1.0, "RPBE": 1.0}, "energies": {"barrier_from_above_eV": {"r²SCAN+rVV10": 4.7, "HSE06+rVV10": 4.84, "rev-vdW-DF2": 5.0, "RPBE": 5.01}, "binding_energy_eV": {"r²SCAN+rVV10": 0.4, "HSE06+rVV10": 0.39, "rev-vdW-DF2": 0.39, "RPBE": 0.0}, "top_over_the_free_atom_eV": {"r²SCAN+rVV10": 4.3, "HSE06+rVV10": 4.45, "rev-vdW-DF2": 4.6, "RPBE": 5.01}, "deepest_minimum_over_the_solid_metal_eV": {"r²SCAN+rVV10": 3.34}, "top_over_the_solid_metal_eV": {"r²SCAN+rVV10": 8.04}}, "agreement": {"barrier_from_above": "The 4 functionals span 0.31 eV (7% of r²SCAN+rVV10's value), and agree on the sign.", "binding_energy": "The 4 functionals span 0.40 eV (100% of r²SCAN+rVV10's value), and agree on the sign.", "top_over_the_free_atom": "The 4 functionals span 0.71 eV (17% of r²SCAN+rVV10's value), and agree on the sign."}, "rates": {"about": "log₁₀ of the passages a second of an atom at the upper landing, by Arrhenius's law with an assumed, and not calculated, attempt frequency of 10¹³ per second. It leaves out getting away on the far side, and the atom's leaving by easier ways.", "at_100_C": {"r²SCAN+rVV10": -50.5, "HSE06+rVV10": -52.4, "rev-vdW-DF2": -54.5, "RPBE": -54.7, "spread_in_decades": 4.2}, "at_400_C": {"r²SCAN+rVV10": -22.2, "HSE06+rVV10": -23.2, "rev-vdW-DF2": -24.4, "RPBE": -24.5, "spread_in_decades": 2.3}}, "landing_from_above": {"height_A": 2.32, "nearest_neighbours_A": {"N": [2.33], "B": [2.53]}, "guest_hirshfeld_moment_muB": 0.51, "guest_bader_charge_e": 0.39, "largest_move_of_a_sheet_atom_A": 0.15, "cell_moment_muB": {"r²SCAN+rVV10": 1.0, "HSE06+rVV10": 1.0, "rev-vdW-DF2": 1.0, "RPBE": 1.0}, "highest_filled_and_lowest_empty_level_from_the_upper_vacuum_eV": {"r²SCAN+rVV10": [-3.42, -2.5], "HSE06+rVV10": [-3.61, -2.3]}}, "top_of_the_path": {"height_A": 1.15, "nearest_neighbours_A": {"N": [1.88, 1.94], "B": [2.07, 2.07]}, "guest_hirshfeld_moment_muB": 0.36, "guest_bader_charge_e": 1.98, "sheet_bonds_opened": ["B–N from 1.50 to 2.69 Å", "B–N from 1.50 to 2.84 Å"], "largest_move_of_a_sheet_atom_A": 1.5, "cell_moment_muB": {"r²SCAN+rVV10": 1.0, "HSE06+rVV10": 1.0, "rev-vdW-DF2": 1.0, "RPBE": 1.0}, "highest_filled_and_lowest_empty_level_from_the_upper_vacuum_eV": {"r²SCAN+rVV10": [-4.82, -2.89], "HSE06+rVV10": [-5.2, -2.86]}, "energy_of_bending_the_sheet_alone_eV": 9.78}, "path": {"about": "From above to below, in r²SCAN+rVV10. Energies count from the landing from above, and the images' include the smearing's entropy.", "steps": [{"minimum_eV": 0.0, "height_A": 2.32, "nearest_neighbours_A": {"N": [2.33], "B": [2.53]}}, {"hop": "climbed", "top_eV": 4.7, "images_height_A": [2.32, 2.62, 1.79, 2.31, 2.3, 1.15, -0.52, -1.52, -2.32], "images_eV": [0.0, 0.1, 2.03, 0.14, 0.15, 4.7, 3.53, 2.99, 0.0], "images_cell_moment_muB": [1.0, 1.0, 1.0, 1.0, 1.0, 1.0, 1.0, 1.0, 1.0], "its_dips_relaxed": [{"minimum_eV": 0.0, "height_A": 2.32, "nearest_neighbours_A": {"N": [2.32], "B": [2.52]}}]}, {"minimum_eV": 0.0, "height_A": -2.32, "nearest_neighbours_A": {"N": [2.33], "B": [2.53]}}]}, "structures": {"about": "Cartesian positions in Å, from r²SCAN+rVV10, of the guest and of 24 of the sheet's atoms about its way.", "cell": [[15.596, 0.0, 0.0], [-7.798, 13.507, 0.0], [0.0, 0.0, 14.0]], "empty": ["B 0.00 1.50 0.00", "N 1.30 0.75 0.00", "B -1.30 3.75 0.00", "N 0.00 3.00 0.00", "N -1.30 5.25 0.00", "B 1.30 -0.75 0.00", "N 2.60 -1.50 0.00", "B 2.60 1.50 0.00", "N 3.90 0.75 0.00", "B 1.30 3.75 0.00", "N 2.60 3.00 0.00", "N 1.30 5.25 0.00", "B -5.20 1.50 0.00", "N -3.90 0.75 0.00", "B -2.60 -3.00 0.00", "B -3.90 -0.75 0.00", "N -2.60 -1.50 0.00", "B -2.60 1.50 0.00", "N -1.30 0.75 0.00", "B -3.90 3.75 0.00", "N -2.60 3.00 0.00", "B 0.00 -3.00 0.00", "B -1.30 -0.75 0.00", "N 0.00 -1.50 0.00"], "landing_from_above": ["Al -0.92 0.77 2.38", "B 0.02 1.52 0.15", "N 1.32 0.74 0.01", "B -1.29 3.76 0.00", "N 0.00 3.02 0.00", "N -1.30 5.26 -0.01", "B 1.31 -0.75 0.00", "N 2.60 -1.50 -0.01", "B 2.61 1.50 0.00", "N 3.91 0.75 -0.01", "B 1.30 3.76 0.00", "N 2.60 3.00 0.00", "N 1.30 5.26 -0.01", "B -5.21 1.50 -0.01", "N -3.91 0.75 -0.01", "B -2.60 -3.01 -0.01", "B -3.91 -0.76 -0.01", "N -2.61 -1.51 -0.02", "B -2.62 1.51 0.02", "N -1.31 0.74 0.08", "B -3.90 3.75 0.01", "N -2.60 3.00 0.02", "B 0.00 -3.01 0.01", "B -1.31 -0.78 0.02", "N 0.00 -1.50 0.02"], "top_of_the_path": ["Al -1.14 1.96 1.54", "B 0.45 0.70 1.13", "N 1.53 0.52 0.30", "B -1.41 3.94 0.02", "N -0.19 3.21 0.40", "N -1.36 5.38 -0.15", "B 1.42 -0.93 -0.02", "N 2.69 -1.60 -0.19", "B 2.67 1.45 0.13", "N 3.95 0.73 -0.06", "B 1.18 3.78 0.21", "N 2.52 2.97 0.16", "N 1.25 5.29 0.03", "B -5.26 1.57 -0.03", "N -3.96 0.86 0.19", "B -2.59 -3.00 0.03", "B -3.86 -0.68 0.18", "N -2.55 -1.50 0.20", "B -2.92 1.86 0.49", "N -0.79 0.14 1.27", "B -4.02 3.89 -0.19", "N -2.74 3.20 -0.09", "B 0.04 -3.09 -0.13", "B -1.15 -0.98 0.44", "N 0.10 -1.65 -0.04"]}, "run_times": ["relaxation with r²SCAN+rVV10 in our DFT code (2 atoms): 4 s on 8 vCPUs (AMD EPYC).", "starting structures, relaxed by the learned potential PET-MAD-S 1.6 (72 atoms): 56 s on 4 vCPUs (AMD EPYC).", "r²SCAN+rVV10 relaxations in our DFT code, with searches for lower electronic states, 9 runs (72 to 73 atoms): 21 to 371 s each on 16 vCPUs (AMD EPYC, Intel Xeon).", "a search for resting places and paths, by the learned potential PET-MAD-S 1.6 (73 atoms): 393 s on 8 vCPUs (AMD EPYC).", "r²SCAN+rVV10 climbing elastic band in our DFT code, with a search for lower electronic states at its top (73 atoms): 1,030 s on 16 vCPUs (AMD EPYC).", "single points in our DFT code, with searches for lower electronic states, by r²SCAN+rVV10, rev-vdW-DF2, RPBE, 4 runs (1 to 73 atoms): 57 to 500 s each on 16 vCPUs (AMD EPYC, Intel Xeon).", "HSE06+rVV10 single point in our DFT code, started from r²SCAN+rVV10's, with searches for lower electronic states, 2 runs (73 atoms): 176 to 366 s each on 16 vCPUs (AMD EPYC).", "single points in our DFT code, with searches for lower electronic states, by r²SCAN+rVV10 (72 atoms): 34 s on 16 vCPUs (AMD EPYC).", "HSE06+rVV10 single point in our DFT code, started from r²SCAN+rVV10's, with searches for lower electronic states, 2 runs (1 to 72 atoms): 23 to 45 s each on one H200.", "r²SCAN+rVV10 relaxation of the solid metal in our DFT code (1 atoms): 8 s on 8 vCPUs (AMD EPYC)."]}